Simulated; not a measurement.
{"title": "Zn in place of In, by its depth in H-covered InP(001)-2×2", "sort": "surface segregation", "process": "epitaxy on InP from the vapour, or its doping, pretreatment or contamination", "equation": "Zn (deep) + In (shallow) → Zn (shallow) + In (deep)", "surface": "H-covered InP(001)-2×2: rows of P dimers. One atom of each dimer bears H.", "series": [{"series": "surface segregation, as the dopant changes (its sublattice: cation sites; crystal: InP; face: (001)-2×2; cover: H)", "what_changes": "the dopant", "here": "Zn"}, {"series": "surface segregation, as the crystal changes (dopant: Zn; its sublattice: cation sites; face: (001)-2×2; cover: H)", "what_changes": "the crystal", "here": "InP"}], "method": {"slab": "The slab has 15 atomic layers, and was built at the bulk's r²SCAN+rVV10 lattice constants. Its lowest two layers are held, as is the underside's ending of H on three dangling bonds in four. The top's reconstruction and cover were chosen, and weren't tested against others. The dopant was relaxed from the lattice's sites. No other form, such as an interstitial, was searched for. For this record DFT relaxed all but the 28 held atoms of the slab's 136 (In₅₅ZnP₆₄H₁₆), in a periodic cell of 11.77 by 11.77 Å at 90° (1.39 nm²) that is 35 Å high.", "dft": "Plane-wave PAW DFT in our DFT code, with a cutoff of 510 eV (around which the plane waves fade out), a 2×2 mesh of k-points shifted from Γ by 0.5 and 0.5 of a step, Gaussian smearing of 0.02 eV and a dipole correction. Structures were converged on r²SCAN+rVV10's own forces, to 0.03 eV/Å unless a doubt says otherwise, by our optimiser, in which a learned potential only chooses the next point. Each energy is then a single point with a search for lower electronic states, magnetic ones included. The values in HSE06-D3(BJ), rev-vdW-DF2 and RPBE are such single points on r²SCAN+rVV10's structures, and not those methods' own minima or saddles. RPBE has no dispersion term, so can put a state that dispersion binds, as it does a large adsorbed molecule, far too high.", "search": "Each slab was relaxed by DFT from the built lattice, with no search for rebuilt forms, so a lower form may exist.", "warnings": "The optimiser's points go through the program's interface for dynamics, which can warn of a trajectory's energy whenever the search jumps to an unrelated structure. A real change of electronic state at a given structure shows against its single point, and is then listed as a doubt."}, "known_errors": ["This sort of step missed our check against measurements. Against 6 measured segregation enthalpies on Si(001) and Ge(001), r²SCAN+rVV10 was off by 0.29 eV on average (53% of their mean size), and too low in 4. On the same structures the error was 0.30 eV (53%) in HSE06-D3(BJ), 0.26 eV (47%) in rev-vdW-DF2, 0.28 eV (51%) in RPBE. Of 9 differences over 0.3 eV between those cases, r²SCAN+rVV10 had the right sign in 8, and was off by 0.39 eV (72%) on average. The references are all one laboratory's, from growth that may not have reached equilibrium, and no compound was checked.", "On our structures, mostly of non-metals, VASP's single points repeated 133 of r²SCAN+rVV10's barriers to 0.008 eV on average (1% of their mean size), and 159 reaction energies to 0.012 eV (1%). A finer k-mesh moved such values by under 0.01 eV on average (under 1%), and by 0.17 eV at most.", "Segregation energies can depend more on the k-mesh than that average, where the dopant gives a carrier. A dopant can also give its carrier to the surface's own states, and its energy then needn't have levelled off by the deep reference's layer.", "Energies are electronic ones, extrapolated to no smearing, with no zero-point, thermal or entropy terms and no spin–orbit coupling. They hold for this slab and coverage, and the slab's size wasn't varied for this case."], "doubts": ["Some of these results are doubtful; see the notes after them."], "values": [{"quantity": "segregation energy to the second atomic layer", "definition": "The neutral slab's energy with the Zn atom there, less that with it in the tenth atomic layer, so it's negative where the shallower site is favoured. There is one Zn atom to 139 Å² of the face, so neither state is the dilute bulk's. Where a layer has several such sites, the lowest counts.", "eV": {"r²SCAN+rVV10": -0.11, "HSE06-D3(BJ)": -0.16, "rev-vdW-DF2": -0.1, "RPBE": -0.19}, "agreement": "The slab's 3 methods with dispersion agree on the sign, and span 0.06 eV, or 55% of r²SCAN+rVV10's value. RPBE, without dispersion, has the same sign as r²SCAN+rVV10."}, {"quantity": "segregation energy to the fourth atomic layer", "definition": "As for the value before, at this site.", "eV": {"r²SCAN+rVV10": -0.17, "HSE06-D3(BJ)": -0.18, "rev-vdW-DF2": -0.17, "RPBE": -0.21}, "agreement": "The slab's 3 methods with dispersion agree on the sign, and span 0.01 eV, or 6% of r²SCAN+rVV10's value. RPBE, without dispersion, has the same sign as r²SCAN+rVV10."}, {"quantity": "segregation energy to the sixth atomic layer", "definition": "As for the value before, at this site.", "eV": {"r²SCAN+rVV10": -0.04, "HSE06-D3(BJ)": -0.04, "rev-vdW-DF2": -0.05, "RPBE": -0.07}, "agreement": "The slab's 3 methods with dispersion agree on the sign, and span 0.01 eV. RPBE, without dispersion, has the same sign as r²SCAN+rVV10."}, {"quantity": "segregation energy to the eighth atomic layer", "definition": "As for the value before, at this site.", "eV": {"r²SCAN+rVV10": -0.03, "HSE06-D3(BJ)": -0.03, "rev-vdW-DF2": -0.04, "RPBE": -0.04}, "agreement": "The slab's 3 methods with dispersion agree on the sign, and span 0.01 eV."}], "notes": ["HSE06-D3(BJ)'s values are less sure, since the program warned of the state “Zn in the fourth atomic layer”, the state “Zn in the sixth atomic layer” and the state “Zn in the tenth atomic layer” (excitonic instability).", "In HSE06-D3(BJ) the total moment of 5 of the states doesn't fit the number of electrons, since levels are partly filled over the k-points. A state with a gap may lie lower in that method."], "states": {"about": "All of these are r²SCAN+rVV10's, unless a key names another method. An atom's number is its place in the cell, and a bonded neighbour is any atom within about 1.3 times the sum of the covalent radii, which at a saddle can be a mere contact. Bader's charges are left out where their basins were doubtful, and on a slab with covalent bonds between like atoms, where their signs can mislead. Löwdin's are on another scale, and are too positive by the electrons that their orbitals miss, as their mean shows. Atoms' moments are Hirshfeld's. A slab's gap and edges are those of the whole thin slab at its k-points, surface states and underside included, so they aren't the material's own. Those points omit Γ, so they can overstate even the slab's gap, and serve only to compare states. The dipole is the whole cell's, and is positive where its positive end is on top.", "each": [{"state": "Zn in the second atomic layer", "formula": "In₅₅ZnP₆₄H₁₆", "forms_relaxed_by_dft": 1, "bonded_neighbours_Å": {"Zn12": "P19 2.36, P18 2.44, P1 2.45, P4 2.53"}, "loewdin_charges_e": {"Zn12": 1.24, "mean of all atoms": 0.03}, "gap_eV": {"r²SCAN+rVV10": 0.0, "HSE06-D3(BJ)": 0.0}, "dipole_e_Å": -0.18, "positions_Å": "P1 3.96 2.23 27.50; P4 6.59 5.10 27.17; Zn12 5.66 3.07 25.97; P18 7.32 1.60 24.94; P19 4.55 4.37 24.35"}, {"state": "Zn in the fourth atomic layer", "formula": "In₅₅ZnP₆₄H₁₆", "forms_relaxed_by_dft": 2, "bonded_neighbours_Å": {"Zn30": "P19 2.35, P22 2.35, P36 2.36, P37 2.37"}, "loewdin_charges_e": {"Zn30": 1.29, "mean of all atoms": 0.03}, "gap_eV": {"r²SCAN+rVV10": 0.0, "HSE06-D3(BJ)": 0.0}, "dipole_e_Å": -0.07, "positions_Å": "P19 4.55 4.54 24.20; P22 7.32 7.31 24.20; Zn30 5.94 5.92 22.89; P36 7.38 4.48 21.70; P37 4.48 7.38 21.73"}, {"state": "Zn in the sixth atomic layer", "formula": "In₅₅ZnP₆₄H₁₆", "forms_relaxed_by_dft": 1, "bonded_neighbours_Å": {"Zn44": "P50 2.37, P36 2.40, P33 2.40, P51 2.40"}, "loewdin_charges_e": {"Zn44": 1.27, "mean of all atoms": 0.03}, "moments_muB": {"cell": -0.01}, "gap_eV": {"r²SCAN+rVV10": 0.0, "HSE06-D3(BJ)": 0.0}, "dipole_e_Å": -0.11, "positions_Å": "P33 4.62 1.53 21.53; P36 7.39 4.29 21.50; Zn44 5.96 2.93 20.13; P50 7.30 1.60 18.70; P51 4.54 4.37 18.84"}, {"state": "Zn in the eighth atomic layer", "formula": "In₅₅ZnP₆₄H₁₆", "forms_relaxed_by_dft": 2, "bonded_neighbours_Å": {"Zn60": "P68 2.38, P66 2.38, P52 2.38, P50 2.38"}, "loewdin_charges_e": {"Zn60": 1.28, "mean of all atoms": 0.03}, "moments_muB": {"cell": 0.03}, "gap_eV": {"r²SCAN+rVV10": 0.0, "HSE06-D3(BJ)": 0.0}, "dipole_e_Å": -0.12, "positions_Å": "P50 7.48 1.59 18.51; P52 10.25 4.36 18.51; Zn60 8.86 2.98 17.15; P66 10.26 1.58 15.83; P68 7.47 4.38 15.82"}, {"state": "Zn in the tenth atomic layer", "formula": "In₅₅ZnP₆₄H₁₆", "forms_relaxed_by_dft": 1, "bonded_neighbours_Å": {"Zn76": "P83 2.38, P65 2.39, P82 2.40, P68 2.40"}, "loewdin_charges_e": {"Zn76": 1.27, "mean of all atoms": 0.03}, "moments_muB": {"cell": 0.0}, "gap_eV": {"r²SCAN+rVV10": 0.0, "HSE06-D3(BJ)": 0.0}, "dipole_e_Å": -0.13, "positions_Å": "P65 4.51 1.61 15.63; P68 7.28 4.37 15.63; Zn76 5.91 2.97 14.25; P82 7.30 1.58 12.87; P83 4.55 4.37 12.88"}]}, "notes_on_the_results": {"doubts": ["In at least one state a carrier lies partly on the slab's held underside, so the energies may differ from a thick crystal's."]}, "run_times": ["r²SCAN+rVV10 relaxation in our DFT code, with the learned potential PET-MAD choosing the steps, 7 runs (136 atoms): 332 to 2,330 s each on 32 vCPUs (AMD EPYC, Intel Xeon).", "r²SCAN+rVV10 single point in our DFT code, with a search for lower electronic states, 7 runs (136 atoms): 266 to 1,314 s each on 32 vCPUs (AMD EPYC, AMD EPYC 9755, Intel Xeon).", "rev-vdW-DF2 single point in our DFT code, with a search for lower electronic states, 5 runs (136 atoms): 294 to 1,348 s each on 32 vCPUs (AMD EPYC, AMD EPYC 9755, Intel Xeon).", "RPBE single point in our DFT code, with a search for lower electronic states, 5 runs (136 atoms): 119 to 865 s each on 32 vCPUs (AMD EPYC, AMD EPYC 9755, Intel Xeon).", "HSE06-D3(BJ) single point in our DFT code, with a search for lower electronic states, 5 runs (136 atoms): 753 to 1,576 s each on 60 vCPUs (AMD EPYC, Intel Xeon)."]}